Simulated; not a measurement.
{"formula": "BaAsSe3", "space_group": "P2_1/c", "property": "point defect", "of": {"defect": "F on Se's site", "site": ["Se", "4e", 0.1269, 0.1938, 0.9536]}, "method": {"name": "HSE06 supercell at one k-point, with the atoms held where r²SCAN+rVV10 left them after a search in PBEsol, and corrected for its size", "program": "VASP 6.6.1, with our DFT code for the band gap and the permittivities, and pydefect 0.10.1 for the correction"}, "notes": ["Only the nearest neighbours are listed, so longer bonds may be left out.", "The remaining notes are on the crystal's structure and ground state.", "The gap in r²SCAN+rVV10 is typically 20 to 30% too narrow, by our tests."], "caution": "Some of these results are doubtful; see the notes after them.", "structure": {"cell": {"a": 7.187, "b": 8.158, "c": 12.392, "beta": 124.15}, "sites": [["Ba", "4e", 0.207, 0.1025, 0.2495], ["As", "4e", 0.1257, 0.614, 0.067], ["Se", "4e", 0.1269, 0.1938, 0.9536], ["Se", "4e", 0.2936, 0.7083, 0.965], ["Se", "4e", 0.3602, 0.5047, 0.2722]], "relaxed_in": "r²SCAN+rVV10", "starting_structure": "a calculated one from the Alexandria database"}, "values": {"host_band_gap_eV": 2.42, "stable_charges": [1, -1], "transition_levels": [{"charges": "+1/-1", "above_valence_band_eV": 1.03, "below_conduction_band_eV": 1.39}]}, "ground_state": {"method": "r²SCAN+rVV10", "program": "our DFT code", "energy_above_hull_meV_per_atom": 11, "magnetic_order": "none"}, "notes_on_the_results": {"notes": ["Charges from +1 to −1 were calculated, in a supercell of 60 atoms whose images lie 10.9 Å apart. There, at one mean-value k-point, away from Γ, VASP relaxed twelve defect structures with PBEsol, and then, with r²SCAN+rVV10, the best at each charge that the defect held. A relaxation stops, often at its first step in the second functional, once it is predicted to gain under 4 meV more in the first or 8 meV in the second, and that gain is counted. One that runs out of steps may have up to 50 meV left. The size correction (after Kumagai and Oba) uses a static permittivity of 9.6 to 11.0 by axis. Of three sites it is on the one that is lowest at a charge of +1, by 0.10 and 0.28 eV in PBEsol. Its other charges were started only there, and on another site its levels may differ.", "VASP then ran HSE06 on four of the defect's structures and on the perfect cell, with the atoms held. Those are the states that were stable in r²SCAN or might become so, and the hybrid hasn't tested any other charge. The valence-band top is the perfect cell's highest level, moved by r²SCAN's step from its k-point to the true top, and the gap of 2.4 eV is HSE06's by our DFT code.", "As the Fermi level rises through the gap, the defect's charge goes from +1 to −1. (+1/−1) lies 1.03 eV above the valence-band top and 1.39 eV below the conduction-band bottom. It takes more than one electron at once (negative U), and there the charge 0 lies 0.20 eV higher.", "Counting from the valence-band top, the study from r²SCAN+rVV10's energies, in the same gap, has (+1/−1) at 0.94 eV.", "At a charge of +1, it has 1 As at 1.89 Å, where Se had 1 As at 2.30 Å, and lies 0.9 Å off the site. At a charge of −1, it has 2 Ba at 2.45 to 2.49 Å and 1 As at 2.71 Å, where Se had 1 As at 2.30 Å, and lies 1.3 Å off the site.", "HSE06 often makes so wide a gap too narrow, by a few tenths of an eV or, in the widest, by over 2 eV, so levels may lie further from one edge or both than is given, and one just inside the true gap may be missed."], "on_the_method": {"known_error": "Twenty donors' levels were 0.13 eV from measured ones on average, but the eight deeper than 0.1 eV were 0.3 off and the worst 1.2."}}, "run_times": {"this_property": ["Our DFT code, r²SCAN single point (20 atoms, 24 k-points): 21 s on 4 vCPUs (AMD EPYC).", "Our DFT code, r²SCAN single point (20 atoms, 72 k-points): 15 s on 16 vCPUs (AMD EPYC).", "Our DFT code, r²SCAN single point with band energies, 4 runs (20 atoms): from 12 s (36 k-points, bands at 4 k-points) to 21 s (24 k-points, bands at 36 k-points) on 16 vCPUs (AMD EPYC), summing to 71 s.", "Our DFT code, HSE06 single point with band energies (20 atoms, 24 k-points, bands at 5 k-points): 5.6 min on 32 vCPUs (AMD EPYC).", "Our DFT code, r²SCAN DFPT Γ-point phonons, permittivity and Born charges with their ground state (20 atoms, 24 k-points, further k-points of its own for the field's response): 2.4 min on 16 vCPUs (AMD EPYC).", "pydefect, finite-size charge corrections, 38 runs: 2 to 4 s each on 4 vCPUs (AMD EPYC), summing to 1.7 min.", "Its runs, timed or not, include those on the perfect crystal, and the semilocal search for the defect's structures."]}}